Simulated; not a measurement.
{"step": "Al(CH3CH(CH2)CH3)Cl2* → Al(CH3CH(CH2)CH3)Cl* + Cl*", "abbreviations": {"CH3CH(CH2)CH3": "isobutyl, C4H9"}, "face": "RuAl(100)", "about": "Part of a network of reactions for the thermal atomic layer deposition of RuAl on itself. The slab was cut from the crystal at rev-vdW-DF2's lattice (a = 2.993 Å), and is 8.8 Å thick, with its lowest 57% of atoms held and Al outermost. In rev-vdW-DF2 it had the lowest surface energy of 8 endings of 5 low-index faces that aren't polar, each in its smallest cell, at chemical potentials midway between those of the film's equilibria with its two neighbouring solids. In rev-vdW-DF2's tests of this slab with Cl, CO and an adatom, a finer k-mesh than the energies' moved an energy of adsorption by up to 0.02 eV (0.9%), a wider cell (where the site was the same) by 0.02 eV (0.9%), and more held layers by 0.02 eV (1.2%), where the percentages are of those energies' mean size.", "method": "Plane-wave PAW DFT in our DFT code. rev-vdW-DF2 made the structures and vibrations, from starts that learned potentials proposed, and r²SCAN+rVV10, optB88-vdW and RPBE are single points on those structures. optB88-vdW is close kin to rev-vdW-DF2, so their agreement shows little, and RPBE has no dispersion, so it binds large fragments too weakly. A star marks what is adsorbed. Each fragment is alone in its cell on a clean face, where a film that grows is crowded and rough. Energies are electronic, with no zero-point energy unless they say so. The slab is Al48Ru36, with its lowest 48 atoms held, in a cell of 1.07 nm² by 27.5 Å, with a dipole correction. Its k-mesh is 2×2 shifted for structures and 3×3 for energies, which are extrapolated from a Gaussian smearing of 0.2 eV. Each energy had a search for lower electronic states. rev-vdW-DF2's also tested for a magnet, and the other methods have spin only where it found one. Wavenumbers are with the slab held still, so by the reduced mass the stretch of a bond to one of its atoms is too low, by up to about half where that atom is much the lighter. Reactants and products are each at their lowest found, and apart, from runs that aren't among those timed here. Free molecules and solids were relaxed in rev-vdW-DF2 too, in cells and meshes of their own, and each method has one cutoff for them and the slab. Atoms count as bonded within 1.22 times the sum of their covalent radii plus 0.1 Å, and hollows of different stacking aren't told apart.", "search": "The learned potential PET-MAD began 18 scans and 40 guesses with the bonds half made, and refined the lowest, which it also tried at 24 other places. Another learned potential climbed from 32 copies of the lowest tops. DFT tried 3 of the lowest paths, and a lower one may exist. Moves between sites and conformers are taken to be faster than the step. One calculator jumped between all these structures, which is the likely cause of any warning on its trajectory's energy.", "known_errors": ["Against 15 barriers of small molecules on Ru, Rh, Ir and NiAl, derived from measurements (three are those of functionals that match molecular beams, one of them RPBE), the mean absolute error was 0.41 eV (46% of the mean size) in rev-vdW-DF2, 0.50 (55%) in r²SCAN+rVV10, 0.35 (39%) in optB88-vdW and 0.16 (18%) in RPBE. On average rev-vdW-DF2 put the 7 from the gas 0.56 eV (77%) too low, the 5 splittings on the surface 0.29 eV (31%) too low and the 3 recombinations 0.28 eV (22%) too high. In rev-vdW-DF2, 29 differences between them of over 0.2 eV (0.87 on average) were 58% off, and 86% had the right sign. So rev-vdW-DF2 missed our pass mark (0.2 eV and 25%, with differences under 50% off and 85% right in sign). RPBE met it. Trends between faces are barely tested. No measured case had a halogen, a precursor or a large ligand, or was on Mo or a silicide.", "In all 26 whole reactions that were checked against tabulated enthalpies (of metal halides, carbonyls and RuO₄), all four methods put the way from the gaseous precursor to the film too far uphill, by a mean 1.6 to 1.9 eV a molecule (47% to 57% of the mean size). Their spread doesn't show this error, and how it's shared among the steps is unknown.", "A random 162 steps were searched again on PET-MAD alone, about three times as hard and from another seed. In rev-vdW-DF2 its top was over 0.1 eV lower (about 14% of a typical barrier) in 24, and that much higher in 11. Only 10 of the lower ones were converged saddles that lead to the products, and those were at most 0.5 eV lower.", "As a test of the program alone, VASP made r²SCAN+rVV10 single points on the same structures for 1099 steps of smaller fragments without spin. Its barriers differed from our DFT code's by a mean 0.004 eV (0.6% of their mean size), and by at most 0.03."], "outcome": "The top is a saddle that was converged on DFT's forces, with a negative curvature along its mode. DFT relaxations from its two sides gave the structures before and after it. Those could stop at 0.05 eV/Å, so either may be a shelf and no true minimum.", "top_above_the_reactants_eV": {"rev-vdW-DF2": 0.51, "r²SCAN+rVV10": 0.62, "optB88-vdW": 0.48, "RPBE": 0.37, "range": "0.25 eV, 51% of their mean size (0.14 eV without RPBE)"}, "top_above_the_free_molecule_eV": {"rev-vdW-DF2": -1.85, "r²SCAN+rVV10": -1.83, "optB88-vdW": -1.97, "RPBE": -0.83, "range": "1.14 eV, 70% of their mean size (0.14 eV without RPBE)", "signs": "agree"}, "reaction_energy_eV": {"rev-vdW-DF2": 0.5, "r²SCAN+rVV10": 0.63, "optB88-vdW": 0.47, "RPBE": 0.31, "range": "0.32 eV, 67% of their mean size (0.16 eV without RPBE)", "signs": "agree"}, "rates": {"about": "By transition-state theory, at kT/h over the highest in free energy of the top and the two sides, with no tunnelling, diffusion or count of equivalent paths. Where two fragments meet, a constant is per site, and is to be multiplied by both coverages. The adsorbate's atoms vibrate harmonically on a rigid slab, with imaginary modes and those under 50 cm⁻¹ raised to that, which understates the entropy of what is loosely bound.", "°C": [200, 300, 400], "forward": {"rev-vdW-DF2_zero_point_change_to_the_top_eV": -0.01, "rev-vdW-DF2_prefactor_over_the_top_at_300_°C_per_s": "8.4e+12", "log10_rate_constant_per_s": {"rev-vdW-DF2": [7.6, 8.6, 9.3], "r²SCAN+rVV10": [6.4, 7.5, 8.4], "optB88-vdW": [7.9, 8.8, 9.4], "RPBE": [9.1, 9.8, 10.3], "range": [2.7, 2.3, 1.9], "range_without_RPBE": [1.5, 1.3, 1.0]}}, "backward": {"rev-vdW-DF2_zero_point_change_to_the_top_eV": 0.0, "rev-vdW-DF2_prefactor_over_the_top_at_300_°C_per_s": "1.4e+12", "log10_rate_constant_per_s": {"rev-vdW-DF2": [12.0, 12.0, 12.1], "r²SCAN+rVV10": [12.2, 12.2, 12.2], "optB88-vdW": [11.9, 12.0, 12.0], "RPBE": [11.4, 11.6, 11.7], "range": [0.8, 0.6, 0.5], "range_without_RPBE": [0.3, 0.2, 0.2]}}, "from_the_gas": {"about": "Of an ideal gas that is trapped at every collision, and then either leaves or takes this step, on 15 sites a nm².", "collisions_per_site_and_s_at_10_Pa": [6500.0, 5900.0, 5400.0], "log10_chance_per_collision": {"rev-vdW-DF2": [0.0, 0.0, 0.0], "r²SCAN+rVV10": [0.0, 0.0, 0.0], "optB88-vdW": [0.0, 0.0, 0.0], "RPBE": [0.0, 0.0, -0.1], "range": [0.0, 0.0, 0.1], "range_without_RPBE": [0.0, 0.0, 0.0]}}}, "in_rev-vdW-DF2": {"apart": {"Al(CH3CH(CH2)CH3)Cl2*": "Al to 4 Al and 1 Ru; Cl to 1 Al (×2)", "Al(CH3CH(CH2)CH3)Cl*": "Al to 4 Al and 1 Ru; Cl to 1 Al", "Cl*": "Cl to 1 Al"}, "along_the_path": {"before": {"eV_against_the_top_on_the_structures_mesh": -0.51, "parting_Al1–Cl16_Å": 2.36, "bonded": "Al to 4 Al and 1 Ru; Cl to 1 Al (×2)"}, "top": {"eV_against_the_top_on_the_structures_mesh": 0.0, "parting_Al1–Cl16_Å": 3.85, "bonded": "Al to 4 Al and 1 Ru; Cl to 1 Al; Cl to 2 Al"}, "after": {"eV_against_the_top_on_the_structures_mesh": -0.06, "parting_Al1–Cl16_Å": 4.7, "bonded": "Al to 4 Al and 1 Ru; Cl to 1 Al (×2)"}}, "at_the_top": {"bonds_to_the_slab_Å": {"Al1–Ru(s)": [2.42], "Al1–Al(s)": [2.82, 2.88, 2.9, 2.9], "Cl15–Al(s)": [2.44], "Cl16–Al(s)": [2.33, 2.81]}, "own_bonds_Å": {"Al1–C2": 1.98, "C2–C5": 1.54, "C5–C7": 1.53, "C5–C11": 1.53, "Al1–Cl15": 2.31}, "bader_charge_e": -0.53, "bader_charges_e": {"Al1": 1.94, "C2": -0.68, "C5": 0.08, "C7": 0.01, "C11": 0.03, "Cl15": -0.89, "Cl16": -0.86}, "work_function_eV": {"clean": 3.36, "with_it": 3.91}, "d_band_centre_of_the_bonded_atoms_when_clean_eV": -1.24, "largest_move_of_a_slab_atom_Å": 0.63, "wavenumbers_cm-1": "15i 31 40 54 72 82 85 90 158 171 204 214 226 237 265 339 352 378 412 630 652 792 890 922 935 981 1042 1140 1149 1179 1301 1308 1346 1364 1384 1412 1435 1445 1447 2842 2862 2897 2928 2935 2956 2990 2998 2999", "structure_Å": "Al1 0.00 0.00 1.79; C2 -0.02 1.25 3.33; H3 -0.26 0.67 4.24; H4 -0.86 1.96 3.20; C5 1.29 2.02 3.54; H6 1.50 2.61 2.62; C7 2.47 1.07 3.75; H8 3.42 1.62 3.89; H9 2.62 0.40 2.88; H10 2.31 0.43 4.63; C11 1.18 3.01 4.70; H12 0.35 3.72 4.54; H13 2.11 3.59 4.82; H14 0.99 2.48 5.65; Cl15 0.37 -2.12 2.64; Cl16 -3.77 0.63 2.26; Ru(s) -0.03 -0.03 -0.63; Al(s) -2.32 -0.44 0.11; Al(s) 0.43 -2.30 0.21; Al(s) -0.50 2.25 0.03; Al(s) 2.25 0.43 0.05; Al(s) -4.53 1.21 0.14"}}, "notes": ["No barrier was sought between the gas and its adsorbed state."], "run_times": ["a search for a fragment's poses with the learned potential PET-MAD (100 atoms): 733 s on 16 vCPUs (AMD EPYC).", "a search for a step's saddles with the learned potential PET-MAD (100 atoms): 1,151 s on 16 vCPUs (Intel Xeon).", "rev-vdW-DF2 search for a saddle and its ends in our DFT code, with the learned potential PET-MAD choosing the steps (100 atoms): 682 s on 16 vCPUs (AMD EPYC).", "rev-vdW-DF2 relaxation of a slab in our DFT code (84 atoms): 28 s on 16 vCPUs (AMD EPYC).", "rev-vdW-DF2 single point on a slab in our DFT code, with a search for lower electronic states, 3 runs (84 to 100 atoms): 16 to 245 s each on 16 vCPUs (AMD EPYC).", "r²SCAN+rVV10 single point on a slab in our DFT code, with a search for lower electronic states, 2 runs (84 to 100 atoms): 105 to 437 s each on 16 vCPUs (AMD EPYC, Intel Xeon).", "optB88-vdW single point on a slab in our DFT code, with a search for lower electronic states, 2 runs (84 to 100 atoms): 30 to 63 s each on 16 vCPUs (AMD EPYC).", "RPBE single point on a slab in our DFT code, with a search for lower electronic states, 2 runs (84 to 100 atoms): 25 to 41 s each on 16 vCPUs (AMD EPYC).", "searches for saddles and their ends with a learned potential, and not DFT (100 atoms): 21 s on one shared H100.", "rev-vdW-DF2 force constants of an adsorbate by finite differences in our DFT code, 3 runs (100 atoms): 421 to 973 s each on 16 vCPUs (AMD EPYC, Intel Xeon)."]}